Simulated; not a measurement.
{"formula": "Mg5Ga4Al4", "space_group": "I4/m", "property": "plasma frequency and Fermi velocity", "method": {"name": "r²SCAN", "program": "The DFT code and BoltzTraP2 26.3.1", "known_error": "In our tests on 28 metals, its plasma frequencies missed the measured ones by 13% in the median and were mostly too high, most of all in the magnets Fe and FeSn, at 1.7 and 2.6 times the measured."}, "notes": ["BoltzTraP2 interpolated the bands from 1076 irreducible k-points. The sums over the Fermi surface are at 300 K, without spin–orbit coupling. The plasma frequency is Drude's, unscreened. All electrons are taken to have one mean free path λ, which isn't calculated. Correlations that make electrons heavier are left out."], "values": {"plasma_frequency_eV": 5.38, "rms_fermi_velocity_1e5_m_per_s": 7.72, "resistivity_times_mean_free_path_1e-16_ohm_m2": 13.9, "lowest_plasma_frequency_eV": 4.88, "highest_plasma_frequency_eV": 6.25, "resistivity_times_mean_free_path_along_best_axis_1e-16_ohm_m2": 11.1, "resistivity_times_mean_free_path_along_worst_axis_1e-16_ohm_m2": 16.0}, "structure": {"cell": {"a": 11.032, "c": 3.995}, "sites": [["Mg", "2a", 0, 0, 0], ["Mg", "8h", 0.2963, 0.3707, 0], ["Ga", "8h", 0.062, 0.2452, 0], ["Al", "8h", 0.1014, 0.5825, 0]], "relaxed_in": "r²SCAN", "starting_structure": "a calculated one from the Alexandria database"}, "ground_state": {"method": "r²SCAN", "program": "dft", "energy_above_hull_meV_per_atom": 28, "magnetic_order": "none"}, "notes_on_the_results": {"notes": ["The plasma frequency is 4.88 eV in the ab plane and 6.25 along c, with a root mean square of 5.38. On their own k-mesh, these sums have 0.35 states per eV and atom at the Fermi level.", "The resistivity times λ is 16.0 × 10⁻¹⁶ Ω m² in the ab plane and 11.1 along c, with a harmonic mean of 13.9."]}, "run_times": {"this_property": ["r²SCAN single point with band energies, 7 runs (13 atoms, 180 k-points): from 7 s (bands at 53 k-points) to 27 s (bands at 1,076 k-points) on 16 vCPUs, summing to 1.9 min.", "BoltzTraP2, band interpolation and Boltzmann transport, 4 runs (13 atoms, 9 bands): from 5 s (53 irreducible k-points) to 17 s (1,076 irreducible k-points) on 4 vCPUs (AMD EPYC), summing to 41 s.", "Together these used 34 vCPU-minutes."]}}